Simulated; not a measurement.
{"property": "adsorption energy", "adsorbate": "InMe3", "adsorbate_name": "trimethylindium", "adsorbate_formula": "C3H9In", "surface": "bare RuAl(110)", "series": ["Adsorption of the compounds MMe3 on bare RuAl(110), changing the central atom M", "Adsorption of InMe3 on bare silicides and aluminides, changing the compound"], "definition": "The energy of the slab with one adsorbate, less those of the relaxed clean slab and the free adsorbate, so that a negative one means binding. It has no zero-point, thermal or spin–orbit term.", "method": "Plane-wave PAW DFT, with a dipole correction and Gaussian smearing of 0.2 eV, extrapolated to none. r²SCAN+rVV10 relaxed the slabs at a cutoff of 570 eV with a shifted 2×2 mesh, and their energies are single points with a Γ-centred 3×3 mesh. rev-vdW-DF2 and vdW-DF2 each relaxed the lowest structure and its references again, with no search of its own (so a looser form may be lower in it) and with the slab scaled to its own lattice, at 510 eV (570 for vdW-DF2). The free adsorbate is in a box, at Γ with 0.01 eV of smearing, relaxed from a conformer that the learned potential OrbMol chose. The DFT code's cutoffs are the middle of a smooth edge, and its single points have its search for lower electronic states. The slab's runs have no spin, though r²SCAN+rVV10 would lower the clean one's free energy at this smearing by 0.04 eV by making it magnetic, which is probably an artefact.", "slab": "The slab was cut from the bulk crystal, with 4 atomic layers. The lowest 2 are held at the bulk's places. Its cell has 32 Ru and 32 Al, and one adsorbate on one side, which is 1.00 per nm².", "search": "The learned potential PET-MAD with D3 and another learned potential proposed poses from 240 starts and 48 further moves. DFT took a few steps in 19 trials, and went on to relax 6. The search was for the whole molecule, and didn't look for its reactions, whose products may lie much lower. Starts were put in contact, so a barrier may lie between the gas and a structure here.", "known_errors": "Against 16 measured energies of NH₃ and small organic molecules on Cu, Ag, Au and Pt, r²SCAN+rVV10 failed our check. It missed them by 0.22 eV on average (31% of their mean), always binding too strongly, and changes between like cases by 0.22 eV (42%). The other methods' errors in the energies were 11% in rev-vdW-DF2, 34% in vdW-DF2 and 55% in RPBE (4 cases). None of those adsorbates had In. Against the RPA on its own structures, on Cu, Ru, Mo and TiN, r²SCAN+rVV10 bound molecules more strongly by 0.42 eV on average (44%, in 38 cases), and atoms and radicals by 0.45 eV (12%, in 17). rev-vdW-DF2 did so by 21% and 13%. In 70 random cases, two searches that were at least as thorough as this one differed by over 0.05 eV in five (by up to 1.2 eV, or about 50%), and in a sixth only one of them found a minimum with the molecule whole. So a lower structure is missed in a few per cent or more. In 25 cases, 1.3 to 2 times the area moved the energy by 0.02 eV on average (1%), and 0.19 at most. On ten metallic faces two more held layers moved CO's and O's energies by 0.06 eV on average (2%), and by 0.13 at most.", "adsorption_energy_eV": {"r²SCAN+rVV10": -1.56, "rev-vdW-DF2": -1.22, "vdW-DF2": null}, "why_null": {"vdW-DF2": "It didn't keep this form in that functional. It is split into C2H6In (bonded to the surface's Ru) and CH3 (bonded to the surface's Ru). Within the adsorbate 1 In–C bond opened."}, "agreement": "The 2 functionals agree on the sign. They span 0.34 eV, or 22% of r²SCAN+rVV10's value.", "lower_product_from_another_start": {"about": "So in r²SCAN+rVV10 the whole adsorbate is at best metastable. The barrier to this wasn't calculated and may be high, and other products may lie lower.", "binding": "It is split into CH3In (bonded to the surface's Al and Ru) and 2 × CH3 (bonded to the surface's Al and Ru). Within the adsorbate 2 In–C bonds opened.", "energy_from_the_same_zero_eV": {"r²SCAN+rVV10": -3.69, "rev-vdW-DF2": -3.24, "vdW-DF2": -1.71}}, "log10_of_the_desorption_rate_per_s": {"about": "Only an estimate, which takes the binding energy for the barrier. Its prefactor of 1e16 per second is assumed, and could be off by two or three powers of ten. Each 0.1 eV of error in the energy is about another, and r²SCAN+rVV10 mostly binds too strongly, so the true rate is probably higher, and may lie outside the range. A reaction may come first.", "150 °C": {"r²SCAN+rVV10": -3, "range_over_the_functionals": [-3, 1]}, "300 °C": {"r²SCAN+rVV10": 2, "range_over_the_functionals": [2, 5]}}, "in_r²SCAN+rVV10": {"geometry": {"about": "A bond here is a distance within 0.4 Å of the sum of two covalent radii, or 0.3 Å with H.", "binding": "Its In is bonded to 1 Al and 2 Ru of the surface; 2 of its C are each bonded to 1 Ru of the surface; 2 of its H are each bonded to 1 Ru of the surface.", "bonds_to_the_surface": {"adsorbate In (which had bonds to 3 C) to surface Al": {"ang": [2.68], "bond_index_ICOBI": [0.41]}, "adsorbate In (which had bonds to 3 C) to surface Ru": {"ang": [3.0, 3.01], "bond_index_ICOBI": [0.16, 0.16]}, "adsorbate C (which had bonds to 3 H and 1 In) to surface Ru": {"ang": [2.46, 2.46], "bond_index_ICOBI": [0.22, 0.22]}, "adsorbate H (which had bonds to 1 C) to surface Ru": {"ang": [2.05, 2.06], "bond_index_ICOBI": [0.06, 0.05]}}, "height_of_its_lowest_In_over_the_outermost_Al_and_Ru_ang": 2.33, "its_most_changed_bonds_free_and_adsorbed_ang": {"In–C": [[2.169, 2.261], [2.169, 2.26], [2.169, 2.178]], "C–H": [[1.089, 1.12], [1.092, 1.119], [1.092, 1.089], [1.089, 1.091]]}, "angles_free_and_adsorbed_deg": {"at its bonded In": [[119.3, 120.0, 120.7], [109.4, 109.7, 118.3]]}, "largest_move_in_the_slab_but_for_H_ang": {"Ru": 0.24}, "shortest_distance_to_its_periodic_images_ang": 5.36}, "parts_of_the_energy_eV": {"straining_the_slab": 0.52, "straining_the_adsorbate": 0.78, "between_its_periodic_images_without_the_slab": 0.0, "joining_the_two_in_those_shapes": -2.86}, "rVV10's_term_within_the_whole_eV": -0.54, "bader_charges_e": {"net_on_the_adsorbate's_atoms": -0.21, "at_its_closest_bonds_before_and_after": {"surface Al": [1.72, 1.8], "adsorbate In (which had bonds to 3 C)": [1.23, 0.98], "adsorbate C (which had bonds to 3 H and 1 In)": [-0.38, -0.44], "adsorbate H (which had bonds to 1 C)": [-0.01, -0.01]}}, "dipole_of_the_free_adsorbate_debye": 0.01, "work_function_clean_and_covered_eV": [4.82, 4.35], "d_band_centre_of_the_clean_site_from_the_fermi_level_eV": {"Ru": -0.92}, "structure": {"about": "In Å, from the slab's nearest atom, with z along the outward normal.", "cell_ang": [[11.907, 0.0, 0.0], [-5.954, 8.42, 0.0], [0.0, 0.0, 27.0]], "adsorbate": ["In 0.71 2.02 2.11", "C -0.40 3.97 2.42", "H -0.56 4.88 1.79", "H 0.25 4.33 3.22", "H -1.39 3.71 2.79", "C 2.52 2.03 3.32", "H 3.12 2.91 3.08", "H 3.11 1.14 3.10", "H 2.27 2.04 4.38", "C -0.41 0.09 2.42", "H -1.39 0.35 2.81", "H -0.58 -0.82 1.79", "H 0.24 -0.29 3.21"], "nearest_atoms_of_the_slab": ["Ru 0.00 0.00 0.00", "Ru 0.01 4.04 0.00", "Al -1.45 6.21 -0.26", "Al -1.46 -2.17 -0.26", "Al 1.60 2.01 -0.42", "Al 1.50 6.18 -0.22", "Al 1.48 -2.14 -0.21", "Ru -3.00 -0.10 -0.24", "Ru -3.01 4.15 -0.25", "Al -1.54 2.03 -0.28", "Ru 3.04 4.14 -0.23", "Ru 3.05 -0.10 -0.23", "Al 4.52 2.02 -0.24"]}}, "as_the_other_functionals_relaxed_it": {"rev-vdW-DF2": {"lattice_longer_by_percent": 0.5, "bond_from_its_In_to_Al_ang": 2.7}}, "orbital_levels_from_the_vacuum_eV": {"about": "An empty level within 1.2 eV of the vacuum is left out.", "r²SCAN+rVV10": {"free_adsorbate": {"highest_filled": -6.04, "lowest_empty": -1.29}}}, "runs_below": "They are those on the slab with its adsorbate, and any that ran out of memory. The references' had like inputs, and are left out with their warnings. The first steps were stopped after six on purpose, which the DFT code can call a failure.", "run_times": ["relaxations with a learned potential, and not DFT (77 atoms): 37 s on one shared H100.", "search for poses with the learned potential PET-MAD-S 1.6.0 and D3 (77 atoms): 837 s on 16 vCPUs (AMD EPYC).", "r²SCAN+rVV10 first steps from several poses in the DFT code, 6 runs (77 atoms): 192 to 686 s each on 8 vCPUs (AMD EPYC, Intel Xeon).", "r²SCAN+rVV10 relaxation, 6 runs (77 atoms): 165 to 482 s each on 8 vCPUs (AMD EPYC, Intel Xeon).", "r²SCAN+rVV10 single point, 2 runs (77 atoms): 291 to 1,319 s each on 8 vCPUs (AMD EPYC, Intel Xeon).", "rev-vdW-DF2 relaxation, 2 runs (77 atoms): 242 to 515 s each on 8 vCPUs (Intel Xeon).", "rev-vdW-DF2 single point, 2 runs (77 atoms): 61 to 67 s each on 8 vCPUs (AMD EPYC, Intel Xeon).", "vdW-DF2 relaxation, 2 runs (77 atoms): 345 to 566 s each on 8 vCPUs (AMD EPYC).", "vdW-DF2 single point, 2 runs (77 atoms): 73 to 107 s each on 8 vCPUs (AMD EPYC, Intel Xeon)."]}